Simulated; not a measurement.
{"material": "amorphous Ge₃₂As₂₄Te₄₄", "nominal_atomic_percent": {"As": 24.0, "Ge": 32.0, "Te": 44.0}, "how_its_cells_were_made": "A learned potential (a NEP) cooled 6 melts of about 100 atoms (starting temperature 1200 K) at 0.7 K/ps, under 0.3 GPa, and another, PET-MAD, annealed them. VASP, in r²SCAN+rVV10 without spin, then relaxed each glass's atoms and volume at 0 K. The melts were cooled under a load, which was chosen to bring six trial glasses near their measured densities. So fast a quench leaves more disorder than a real glass has, and the composition may really crystallise or unmix.", "cell": "Number 4 of 6. One cell's values scatter about the glass's.", "atoms_in_the_cell": {"As": 24, "Ge": 32, "Te": 44}, "structure": {"method": "A learned potential's quench, last relaxed in r²SCAN+rVV10 by our DFT code.", "cubic_cell_side_angstrom": 14.523, "positions_angstrom": {"As": [[5.91, 7.09, 14.0], [1.63, 5.04, 1.99], [3.8, 4.34, 5.07], [2.18, 0.58, 7.33], [13.53, 14.31, 1.84], [7.83, 1.57, 9.54], [4.58, 12.93, 5.04], [5.1, 5.12, 3.1], [9.6, 13.41, 6.55], [13.78, 5.81, 8.47], [4.21, 12.49, 2.67], [4.37, 7.51, 3.07], [5.88, 3.16, 9.22], [11.95, 10.43, 5.91], [1.28, 10.82, 14.02], [11.7, 8.94, 9.97], [6.94, 3.36, 0.46], [9.63, 10.91, 6.43], [4.29, 1.96, 10.68], [11.19, 5.79, 5.5], [2.39, 12.12, 5.92], [3.54, 7.59, 13.48], [11.39, 6.08, 7.92], [8.46, 2.99, 11.46]], "Ge": [[13.04, 9.72, 8.01], [5.84, 11.02, 8.02], [2.69, 7.13, 1.26], [14.05, 5.13, 0.73], [11.12, 3.71, 8.6], [3.84, 8.66, 6.31], [7.45, 8.27, 12.45], [6.28, 8.26, 1.71], [4.32, 1.29, 0.11], [7.25, 5.51, 4.29], [14.28, 4.46, 12.8], [3.71, 0.68, 5.38], [6.72, 4.66, 11.09], [7.95, 1.59, 13.51], [3.66, 9.83, 8.52], [4.44, 6.2, 6.64], [9.15, 10.93, 0.27], [10.29, 5.29, 2.34], [13.16, 7.01, 10.51], [3.84, 0.09, 9.07], [13.3, 4.62, 4.74], [0.66, 9.93, 11.75], [11.75, 1.38, 11.92], [10.8, 3.48, 11.04], [11.42, 13.68, 2.84], [10.8, 14.3, 13.68], [2.29, 13.9, 2.34], [5.69, 4.69, 13.37], [1.79, 10.98, 9.74], [13.09, 2.2, 8.51], [1.93, 3.09, 7.55], [8.54, 11.06, 4.07]], "Te": [[11.74, 8.18, 4.56], [9.18, 12.51, 12.69], [12.99, 12.94, 14.22], [0.34, 12.76, 3.58], [3.81, 10.25, 14.11], [6.11, 9.86, 5.68], [8.06, 13.75, 4.45], [11.76, 5.56, 12.31], [7.03, 6.0, 6.84], [2.97, 12.97, 10.9], [14.38, 11.93, 8.3], [10.87, 11.1, 2.4], [5.96, 14.1, 1.6], [12.98, 7.57, 0.81], [0.33, 7.94, 7.42], [11.85, 14.08, 5.38], [0.81, 6.21, 4.25], [9.11, 2.61, 7.44], [9.71, 0.55, 1.44], [11.89, 0.08, 9.63], [2.17, 14.21, 14.3], [6.36, 10.46, 11.54], [13.87, 1.89, 13.28], [3.33, 5.63, 8.92], [6.69, 10.89, 1.25], [8.08, 10.48, 9.3], [0.89, 7.34, 11.74], [3.17, 4.38, 13.36], [4.59, 7.94, 10.07], [2.47, 1.77, 3.35], [9.66, 8.57, 13.78], [0.7, 9.01, 1.48], [8.35, 7.6, 3.11], [9.13, 4.7, 14.46], [6.06, 13.66, 8.05], [12.67, 3.53, 2.4], [8.2, 6.71, 10.49], [5.59, 2.48, 5.74], [5.72, 0.43, 12.35], [8.85, 3.52, 3.77], [14.21, 2.36, 6.03], [2.12, 9.85, 4.74], [12.63, 10.5, 11.81], [0.68, 2.68, 9.92]]}}, "density": {"method": "The volume that VASP's r²SCAN+rVV10 gave after the learned potential's quench.", "known_error": "It was about 4% under the measured density in 32 chalcogenide glasses and films.", "g_per_cm3": 5.28}, "thermal_conductivity": {"method": "Calculated by the harmonic theory of Allen and Feldman, in r²SCAN+rVV10 without spin, by our plane-wave PAW DFT code. That relaxed the cell's atoms again at its volume, to 0.003 eV/Å, and found its force constants by perturbation theory, at 300 eV and Γ. They were interpolated to 4×4×4 wavevectors. The long-ranged forces of the Born charges are left out in this cell, where the filled and empty levels at that k-point, which may be a defect's, lie within 0.5 eV, and the levels there are smeared by 0.05 eV. A mode's diffusivity sums its couplings to the others by the heat flux, and we gave that sum's delta function a Gaussian's standard deviation of 0.35 meV, which is four spacings of the lower half of the modes. The modes have Bose–Einstein statistics, and the structure is frozen at every temperature. Anharmonicity, the long free paths of sound waves, any electrons' heat and a film's interfaces are left out.", "known_error": "It usually reads low, and it failed its check on changes. For about 35 chalcogenide glasses and films at room temperature, it gave a median of about 0.75 of the measured value, and 0.6 to 1.15 for eight in ten. Most bulk selenides read about 0.7, as did Ge₂Sb₂Te₅, the best-measured film, while one laboratory's films and two Te-rich glasses mostly read high. It followed the changes among bulk Ge–Ga–Se glasses, but among like tellurides it did worse than assuming none. Other temperatures are unchecked, and many such glasses soften or crystallise below 600 K.", "at_300_k_w_per_m_k": 0.146, "along_x_y_and_z_at_300_k_w_per_m_k": [0.149, 0.141, 0.149], "by_temperature_w_per_m_k": {"100 K": 0.135, "150 K": 0.142, "200 K": 0.144, "250 K": 0.146, "300 K": 0.146, "400 K": 0.147, "500 K": 0.147, "600 K": 0.148}}, "run_times": ["r²SCAN+rVV10 relaxation, perturbation theory and Allen–Feldman sums in our DFT code (100 atoms): 984 s on 16 vCPUs (AMD EPYC)."]}